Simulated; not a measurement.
{"formula": "C10H10FeN4O10", "space_group": "P-1", "property": "magnetic ground state among collinear orders", "method": {"name": "r²SCAN+rVV10", "program": "dft", "known_error": "On insulators without a U in our tests, it told rightly whether a magnet has a net moment or is an antiferromagnet in 124 of 135, missed measured ordered moments by 0.4 μB on average, and gave an order to 9 of 22 that really have none. Its competing phases and elements may have used any of our builds. Put on one zero, their energies agreed within 0.13 meV per atom in nine of ten, but about one magnetic run in fifty ended in another state."}, "notes": ["The moments are spins alone, and a site's is that within a sphere whose radius is about 0.4 of its atom's shortest bond.", "Without a U, the gap in r²SCAN+rVV10 of a compound with moments on an open d shell can be several times too narrow."], "caution": "Some of these results are doubtful; see the notes after them.", "structure": {"cell": {"a": 4.799, "b": 6.392, "c": 12.145, "alpha": 75.37, "beta": 85.2, "gamma": 69.09}, "sites": [["Fe", "1a", 0, 0, 0], ["C", "2i", 0.0947, 0.8535, 0.7851], ["C", "2i", 0.0857, 0.2768, 0.1469], ["C", "2i", 0.1808, 0.7587, 0.5843], ["C", "2i", 0.1992, 0.8688, 0.6746], ["C", "2i", 0.3224, 0.0981, 0.7527], ["O", "2i", 0.025, 0.6211, 0.6055], ["O", "2i", 0.1523, 0.247, 0.0478], ["O", "2i", 0.1663, 0.4056, 0.1908], ["O", "2i", 0.3031, 0.7965, 0.4927], ["O", "2i", 0.378, 0.7294, 0.0767], ["N", "2i", 0.1748, 0.997, 0.8323], ["N", "2i", 0.3407, 0.0255, 0.6571], ["H", "2i", 0.0589, 0.3925, 0.3141], ["H", "2i", 0.334, 0.5874, 0.111], ["H", "2i", 0.4205, 0.2199, 0.7631], ["H", "2i", 0.4466, 0.0815, 0.5845], ["H", "2i", 0.5603, 0.701, 0.0302]], "relaxed_in": "r²SCAN+rVV10", "starting_structure": "a measured one from the Crystallography Open Database"}, "values": {"magnetic_order": "ferromagnetic", "kind_of_order_is_decided_in_this_method": false, "net_moment_μB_per_formula_unit": 4.0, "magnetisation_T": 0.14, "site_moments_μB": {"Fe": 3.45}, "list_of_orders": [{"order": "spins opposed in all of the Fe–Fe pairs at 4.80 Å, none at 6.39 Å and all at 12.15 Å", "energy_meV_per_magnetic_atom": -0.1}, {"order": "spins opposed in all of the Fe–Fe pairs at 4.80 Å, none at 6.39 Å and none at 12.15 Å", "energy_meV_per_magnetic_atom": -0.1}, {"order": "parallel spins", "energy_meV_per_magnetic_atom": 0}, {"order": "spins opposed in none of the Fe–Fe pairs at 4.80 Å, none at 6.39 Å and all at 12.15 Å", "energy_meV_per_magnetic_atom": 0.0}]}, "ground_state": {"method": "r²SCAN+rVV10", "program": "dft", "energy_above_hull_meV_per_atom": 119}, "notes_on_the_results": {"notes": ["By their coarse meshes of k-points, the list's energies can be several meV off.", "The lowest orders that were compared lie within 1 meV per magnetic atom of each other, so in this method the crystal would order only below about 10 K, if at all, unless other pairs of spins couple more strongly.", "Its volume ends 7% smaller than in the measured structure from which it began. The calculation leaves out thermal and zero-point expansion.", "The magnetic order is undecided, since the lowest states are too close to rank with confidence. One of them has opposed spins and no net moment, and the values are for another.", "No state is clearly lower than this one, of those found from 13 collinear starts. The list's distances and energies, per Fe, are from rougher runs with fewer k-points, on the structure relaxed from parallel spins. With the full k-points, and relaxed only where that promised a gain, the best other state lies 0.1 meV per Fe lower. That is so slight that parallel spins are shown by convention. The list leaves out further states, from 0.0 up.", "Other spin states of Fe were relaxed from the one that is given, of a net 4 μB per Fe, with any net moment held. They kept its symmetry, so another distortion could lower them. The state without spin polarisation lies 345 meV per Fe higher. The state of 2 μB lies 567 meV per Fe higher."]}}